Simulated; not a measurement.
{"formula": "BiSc2NbO8", "space_group": "Cmmm", "property": "spin–orbit splittings at the band edges", "method": {"name": "r²SCAN with spin–orbit coupling", "program": "dft", "known_error": "In our tests on 11 semiconductors with no atom heavier than tellurium, r²SCAN's split-off energies were typically 5% under the measured ones (in Carrier and Wei, arXiv:cond-mat/0403409), while its gaps are usually too narrow, and its spin splittings have had only one test against measurement (Sakano et al., arXiv:1205.3005)."}, "notes": ["The bands, and so the gap, were made self-consistent with spin–orbit coupling, with no atom moved.", "The crystal has an inversion, which with time reversal keeps every level twofold, so no band's spins are split."], "structure": {"cell": {"a": 6.667, "b": 6.891, "c": 6.461}, "sites": [["Bi", "2a", 0, 0, 0], ["Sc", "4l", 0, 0.5, 0.258], ["Nb", "2d", 0, 0, 0.5], ["O", "4g", 0.3053, 0, 0], ["O", "4h", 0.2949, 0, 0.5], ["O", "8n", 0, 0.1912, 0.2631]], "relaxed_in": "r²SCAN", "starting_structure": "a calculated one from the Alexandria database"}, "values": {"r²SCAN_gap_without_the_coupling_eV": 0.88, "r²SCAN_gap_with_the_coupling_eV": 0.92, "valence_top_at": "Γ", "conduction_bottom_at": "Γ", "valence_spin_splitting_meV": 0, "valence_spin_splitting_coefficient_α_eV_Å": 0, "conduction_spin_splitting_meV": 0, "conduction_spin_splitting_coefficient_α_eV_Å": 0}, "ground_state": {"method": "r²SCAN", "program": "dft", "energy_above_hull_meV_per_atom": 66, "magnetic_order": "none"}, "notes_on_the_results": {"notes": ["Without the coupling, neither edge is a threefold level that lies clear of the other bands, so no split-off energy is given.", "The remaining notes are on the crystal's structure and ground state.", "At its size, the gap in r²SCAN is typically 20 to 40% too narrow, by our tests, and can be under half the real one."]}, "run_times": {"this_property": ["r²SCAN+SOC single point with band energies (12 atoms, 96 k-points, with a search for the band edges over many further k-points): 10 s on 16 vCPUs (AMD EPYC)."]}}